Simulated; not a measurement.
{"series": "C on the Si site of amorphous SiO₂ in a stack of nitrided SiO₂ on the polar faces of 4H-SiC, by its depth at interface 2, the C face, (000-1), of 4H-SiC under nitrided SiO₂", "what_changes": "its depth, and with it the local bonds and strain, and the potential of any built-in field, which in a glass is an accident of this small cell", "about": "These values are gathered from the members' own records, and the series may have further members that aren't given here. A pair of members is compared in the methods that have both. The methods disagree on it if two put it in opposite orders, each by more than any stated margin, and it's otherwise too close to tell if one is within that margin. Signs are counted likewise. A percentage is null where the mean size is within the margin. Agreement between methods doesn't show that they're right.", "quantities": [{"quantity": "the formation energy of charge 0, in eV, with atoms exchanged with their elements", "methods_and_checks": ["Plane-wave PAW DFT, with waves that fade out about a cutoff of 510 eV and end at 561, the one k-point (¼, ¼, ¼) and 0.01 eV of Gaussian smearing. The meta-GGA r²SCAN and the screened hybrid HSE06 each relaxed all the atoms, at a fixed lattice. Each cell is a periodic stack of 200 to 350 atoms or so, and a charge's images are corrected for in a model of layered dielectrics. Each charge has the lowest form that a search found near that site with the charge kept at the defect. Where a level lies outside the stack's gap, one of its charges is only metastable, and may lie several eV over a form that gives its carrier to the bands. A layer's band edges are calculated apart, in the same functional on a k-mesh, and lined up by the potential at its inner atoms. They are the bulk material's, and lack a thin layer's confinement, though a monolayer's are those of the lone sheet. A crystal's have r²SCAN's shift from spin–orbit coupling, which nothing else has, and a glass's lie in the tails of its bands. Against 10 measured levels of dangling bonds at Si and SiC under SiO₂, HSE06 was 0.58 eV off on average (28% of the gap). That failed our check, as it did no better between like cases than predicting no change. On Si its +1/0 levels were on average 0.31 eV too low (28%), and its 0/−1 levels 0.13 eV too high (12%). On SiC those of a C adatom over a second-layer C, which may not be the measured centre, were 2.01 eV too high (62%). On the hollow site, which was tried afterwards, its +1/0 level was 0.43 eV too low (13%), and its 0/−1 level 0.92 eV too high (28%). Against 46 measured levels of main-group defects in bulk crystals, placed in the middle of such stacks' channels, HSE06 gave a value for 43, and was 0.13 eV off on average (7% of the gap). That missed our marks, but beat predicting no change between like cases. Against 24 measured levels of transition metals placed likewise, HSE06 was 0.18 eV off on average (13% of the gap). That passed our check. Against 9 measured levels in insulators, which are less surely assigned, HSE06 gave a value for 7, and was 0.54 eV off on average (8% of the insulator's calculated gap), mostly too low. That missed our marks, but beat predicting no change between like cases. Against 36 measured valence offsets at insulators, HSE06 was 0.73 eV off on average (36% of their size), mostly too low. That missed our marks, but beat predicting no change between like cases. HSE06's isotropic hyperfine couplings were a median of 22% from 9 measured ones. That missed our marks, but beat predicting no change between like cases."], "members": [{"member": "5.6 Å into the amorphous SiO₂ from interface 2, the C face, (000-1), of 4H-SiC under nitrided SiO₂ (at Si212, which was bonded to four O)", "HSE06": 6.97, "HISS": 7.38, "r²SCAN": 7.28}, {"member": "2.7 Å into the amorphous SiO₂ from interface 2, the C face, (000-1), of 4H-SiC under nitrided SiO₂ (at Si208, which was bonded to four O)", "HSE06": 6.7, "HISS": 7.18, "r²SCAN": 6.97}, {"member": "1.9 Å into the amorphous SiO₂ from interface 2, the C face, (000-1), of 4H-SiC under nitrided SiO₂ (at Si192, which was bonded to four O)", "note": "In HSE06 these atoms have left their sites in the clean stack, by up to 2.8 Å: in charge −1 and −2, O242 and O283. The energies and levels of such a charge include that rearrangement. In HSE06's charge −1 and −2 the defect's rebonding has left C4 short of a bond, about 6 Å away and 1.0 Å into the 4H-SiC from interface 2, the C face, (000-1), of 4H-SiC under nitrided SiO₂. In charge −1 an unpaired electron is centred there. A carrier on such an atom counts as staying at the defect, but the place given and the model of the images don't follow it there. In HSE06's charge −1 and −2 one of the interface's own C–O bonds has broken (C4–O270), which takes up to two electrons. A level that breaks it may be the stack's own, and not the defect's. A cell of twice the area moves HSE06's energy of charge −1 by +0.22 eV and −2 by +0.28 eV, so the values aren't converged to better than that.", "HSE06": 6.24, "HISS": 6.73, "r²SCAN": 6.46}, {"member": "0.9 Å into the amorphous SiO₂ from interface 2, the C face, (000-1), of 4H-SiC under nitrided SiO₂ (at Si194, which was bonded to three O and one C)", "note": "In HSE06 these atoms have left their sites in the clean stack, by up to 3.1 Å: in charge +2, O274; in charge 0, O222 and O274; in charge −2, C284, O222 and O274. The energies and levels of such a charge include that rearrangement. In charge +1 and −1 the atoms ended in different forms in HSE06 and r²SCAN, so part of their difference is one of structure. A cell of twice the area moves HSE06's energy of charge −2 by -0.16 eV, so the values aren't converged to better than that.", "HSE06": 4.93, "HISS": 5.37, "r²SCAN": 5.05}], "agreement": {"margin": 0.05, "all methods": {"on_each_member's_sign": {"agree": 4, "disagree": 0}, "on_each_pair's_order": {"agree": 6, "disagree": 0}}, "HISS against HSE06": {"on_each_member's_sign": {"agree": 4, "disagree": 0}, "on_each_pair's_order": {"agree": 6, "disagree": 0}, "mean_difference": 0.455, "mean_absolute_difference_as_percent_of_the_mean_size": 7.3, "mean_absolute_difference_in_changes_between_members_as_percent_of_their_mean_size": 4.3}, "r²SCAN against HSE06": {"on_each_member's_sign": {"agree": 4, "disagree": 0}, "on_each_pair's_order": {"agree": 6, "disagree": 0}, "mean_difference": 0.23, "mean_absolute_difference_as_percent_of_the_mean_size": 3.7, "mean_absolute_difference_in_changes_between_members_as_percent_of_their_mean_size": 9.4}}}, {"quantity": "the level +2/+1, in eV over the valence edge of 4H-SiC", "methods_and_checks": ["Plane-wave PAW DFT, with waves that fade out about a cutoff of 510 eV and end at 561, the one k-point (¼, ¼, ¼) and 0.01 eV of Gaussian smearing. The meta-GGA r²SCAN and the screened hybrid HSE06 each relaxed all the atoms, at a fixed lattice. Each cell is a periodic stack of 200 to 350 atoms or so, and a charge's images are corrected for in a model of layered dielectrics. Each charge has the lowest form that a search found near that site with the charge kept at the defect. Where a level lies outside the stack's gap, one of its charges is only metastable, and may lie several eV over a form that gives its carrier to the bands. A layer's band edges are calculated apart, in the same functional on a k-mesh, and lined up by the potential at its inner atoms. They are the bulk material's, and lack a thin layer's confinement, though a monolayer's are those of the lone sheet. A crystal's have r²SCAN's shift from spin–orbit coupling, which nothing else has, and a glass's lie in the tails of its bands. Against 10 measured levels of dangling bonds at Si and SiC under SiO₂, HSE06 was 0.58 eV off on average (28% of the gap). That failed our check, as it did no better between like cases than predicting no change. On Si its +1/0 levels were on average 0.31 eV too low (28%), and its 0/−1 levels 0.13 eV too high (12%). On SiC those of a C adatom over a second-layer C, which may not be the measured centre, were 2.01 eV too high (62%). On the hollow site, which was tried afterwards, its +1/0 level was 0.43 eV too low (13%), and its 0/−1 level 0.92 eV too high (28%). Against 46 measured levels of main-group defects in bulk crystals, placed in the middle of such stacks' channels, HSE06 gave a value for 43, and was 0.13 eV off on average (7% of the gap). That missed our marks, but beat predicting no change between like cases. Against 24 measured levels of transition metals placed likewise, HSE06 was 0.18 eV off on average (13% of the gap). That passed our check. Against 9 measured levels in insulators, which are less surely assigned, HSE06 gave a value for 7, and was 0.54 eV off on average (8% of the insulator's calculated gap), mostly too low. That missed our marks, but beat predicting no change between like cases. Against 36 measured valence offsets at insulators, HSE06 was 0.73 eV off on average (36% of their size), mostly too low. That missed our marks, but beat predicting no change between like cases. HSE06's isotropic hyperfine couplings were a median of 22% from 9 measured ones. That missed our marks, but beat predicting no change between like cases."], "members": [{"member": "1.9 Å into the amorphous SiO₂ from interface 2, the C face, (000-1), of 4H-SiC under nitrided SiO₂ (at Si192, which was bonded to four O)", "note": "In HSE06 these atoms have left their sites in the clean stack, by up to 2.8 Å: in charge −1 and −2, O242 and O283. The energies and levels of such a charge include that rearrangement. In HSE06's charge −1 and −2 the defect's rebonding has left C4 short of a bond, about 6 Å away and 1.0 Å into the 4H-SiC from interface 2, the C face, (000-1), of 4H-SiC under nitrided SiO₂. In charge −1 an unpaired electron is centred there. A carrier on such an atom counts as staying at the defect, but the place given and the model of the images don't follow it there. In HSE06's charge −1 and −2 one of the interface's own C–O bonds has broken (C4–O270), which takes up to two electrons. A level that breaks it may be the stack's own, and not the defect's. A cell of twice the area moves HSE06's energy of charge −1 by +0.22 eV and −2 by +0.28 eV, so the values aren't converged to better than that.", "HSE06": 0.23, "HISS": 0.35, "TASK": -0.08, "r²SCAN": -0.16}, {"member": "0.9 Å into the amorphous SiO₂ from interface 2, the C face, (000-1), of 4H-SiC under nitrided SiO₂ (at Si194, which was bonded to three O and one C)", "note": "In HSE06 these two charges are never the lowest together. In HSE06 these atoms have left their sites in the clean stack, by up to 3.1 Å: in charge +2, O274; in charge 0, O222 and O274; in charge −2, C284, O222 and O274. The energies and levels of such a charge include that rearrangement. In charge +1 and −1 the atoms ended in different forms in HSE06 and r²SCAN, so part of their difference is one of structure. A cell of twice the area moves HSE06's energy of charge −2 by -0.16 eV, so the values aren't converged to better than that.", "HSE06": -0.26, "HISS": -0.15, "TASK": -1.14, "r²SCAN": -0.98}], "agreement": {"margin": 0.05, "HISS against HSE06": {"on_each_member's_sign": {"agree": 2, "disagree": 0}, "on_each_pair's_order": {"agree": 1, "disagree": 0}, "mean_difference": 0.115, "mean_absolute_difference_as_percent_of_the_mean_size": 46.9, "mean_absolute_difference_in_changes_between_members_as_percent_of_their_mean_size": 2.0}, "TASK against HSE06": {"on_each_member's_sign": {"agree": 1, "disagree": 1}, "on_each_pair's_order": {"agree": 1, "disagree": 0}, "mean_difference": -0.595, "mean_absolute_difference_as_percent_of_the_mean_size": 242.9, "mean_absolute_difference_in_changes_between_members_as_percent_of_their_mean_size": 116.3}, "r²SCAN against HSE06": {"on_each_member's_sign": {"agree": 1, "disagree": 1}, "on_each_pair's_order": {"agree": 1, "disagree": 0}, "mean_difference": -0.555, "mean_absolute_difference_as_percent_of_the_mean_size": 226.5, "mean_absolute_difference_in_changes_between_members_as_percent_of_their_mean_size": 67.3}}}, {"quantity": "the level +1/0, in eV over the valence edge of 4H-SiC", "methods_and_checks": ["Plane-wave PAW DFT, with waves that fade out about a cutoff of 510 eV and end at 561, the one k-point (¼, ¼, ¼) and 0.01 eV of Gaussian smearing. The meta-GGA r²SCAN and the screened hybrid HSE06 each relaxed all the atoms, at a fixed lattice. Each cell is a periodic stack of 200 to 350 atoms or so, and a charge's images are corrected for in a model of layered dielectrics. Each charge has the lowest form that a search found near that site with the charge kept at the defect. Where a level lies outside the stack's gap, one of its charges is only metastable, and may lie several eV over a form that gives its carrier to the bands. A layer's band edges are calculated apart, in the same functional on a k-mesh, and lined up by the potential at its inner atoms. They are the bulk material's, and lack a thin layer's confinement, though a monolayer's are those of the lone sheet. A crystal's have r²SCAN's shift from spin–orbit coupling, which nothing else has, and a glass's lie in the tails of its bands. Against 10 measured levels of dangling bonds at Si and SiC under SiO₂, HSE06 was 0.58 eV off on average (28% of the gap). That failed our check, as it did no better between like cases than predicting no change. On Si its +1/0 levels were on average 0.31 eV too low (28%), and its 0/−1 levels 0.13 eV too high (12%). On SiC those of a C adatom over a second-layer C, which may not be the measured centre, were 2.01 eV too high (62%). On the hollow site, which was tried afterwards, its +1/0 level was 0.43 eV too low (13%), and its 0/−1 level 0.92 eV too high (28%). Against 46 measured levels of main-group defects in bulk crystals, placed in the middle of such stacks' channels, HSE06 gave a value for 43, and was 0.13 eV off on average (7% of the gap). That missed our marks, but beat predicting no change between like cases. Against 24 measured levels of transition metals placed likewise, HSE06 was 0.18 eV off on average (13% of the gap). That passed our check. Against 9 measured levels in insulators, which are less surely assigned, HSE06 gave a value for 7, and was 0.54 eV off on average (8% of the insulator's calculated gap), mostly too low. That missed our marks, but beat predicting no change between like cases. Against 36 measured valence offsets at insulators, HSE06 was 0.73 eV off on average (36% of their size), mostly too low. That missed our marks, but beat predicting no change between like cases. HSE06's isotropic hyperfine couplings were a median of 22% from 9 measured ones. That missed our marks, but beat predicting no change between like cases."], "members": [{"member": "1.9 Å into the amorphous SiO₂ from interface 2, the C face, (000-1), of 4H-SiC under nitrided SiO₂ (at Si192, which was bonded to four O)", "note": "In HSE06 these atoms have left their sites in the clean stack, by up to 2.8 Å: in charge −1 and −2, O242 and O283. The energies and levels of such a charge include that rearrangement. In HSE06's charge −1 and −2 the defect's rebonding has left C4 short of a bond, about 6 Å away and 1.0 Å into the 4H-SiC from interface 2, the C face, (000-1), of 4H-SiC under nitrided SiO₂. In charge −1 an unpaired electron is centred there. A carrier on such an atom counts as staying at the defect, but the place given and the model of the images don't follow it there. In HSE06's charge −1 and −2 one of the interface's own C–O bonds has broken (C4–O270), which takes up to two electrons. A level that breaks it may be the stack's own, and not the defect's. A cell of twice the area moves HSE06's energy of charge −1 by +0.22 eV and −2 by +0.28 eV, so the values aren't converged to better than that.", "HSE06": 0.55, "HISS": 1.01, "TASK": 0.27, "r²SCAN": 0.15}, {"member": "0.9 Å into the amorphous SiO₂ from interface 2, the C face, (000-1), of 4H-SiC under nitrided SiO₂ (at Si194, which was bonded to three O and one C)", "note": "In HSE06 these two charges are never the lowest together. In HSE06 these atoms have left their sites in the clean stack, by up to 3.1 Å: in charge +2, O274; in charge 0, O222 and O274; in charge −2, C284, O222 and O274. The energies and levels of such a charge include that rearrangement. In charge +1 and −1 the atoms ended in different forms in HSE06 and r²SCAN, so part of their difference is one of structure. A cell of twice the area moves HSE06's energy of charge −2 by -0.16 eV, so the values aren't converged to better than that.", "HSE06": -0.54, "HISS": -0.01, "TASK": -1.37, "r²SCAN": -0.93}], "agreement": {"margin": 0.05, "HISS against HSE06": {"on_each_member's_sign": {"agree": 1, "disagree": 0, "too_close_to_tell": 1}, "on_each_pair's_order": {"agree": 1, "disagree": 0}, "mean_difference": 0.495, "mean_absolute_difference_as_percent_of_the_mean_size": 90.8, "mean_absolute_difference_in_changes_between_members_as_percent_of_their_mean_size": 6.4}, "TASK against HSE06": {"on_each_member's_sign": {"agree": 2, "disagree": 0}, "on_each_pair's_order": {"agree": 1, "disagree": 0}, "mean_difference": -0.555, "mean_absolute_difference_as_percent_of_the_mean_size": 101.8, "mean_absolute_difference_in_changes_between_members_as_percent_of_their_mean_size": 50.5}, "r²SCAN against HSE06": {"on_each_member's_sign": {"agree": 2, "disagree": 0}, "on_each_pair's_order": {"agree": 1, "disagree": 0}, "mean_difference": -0.395, "mean_absolute_difference_as_percent_of_the_mean_size": 72.5, "mean_absolute_difference_in_changes_between_members_as_percent_of_their_mean_size": 0.9}}}, {"quantity": "the level 0/−1, in eV over the valence edge of 4H-SiC", "methods_and_checks": ["Plane-wave PAW DFT, with waves that fade out about a cutoff of 510 eV and end at 561, the one k-point (¼, ¼, ¼) and 0.01 eV of Gaussian smearing. The meta-GGA r²SCAN and the screened hybrid HSE06 each relaxed all the atoms, at a fixed lattice. Each cell is a periodic stack of 200 to 350 atoms or so, and a charge's images are corrected for in a model of layered dielectrics. Each charge has the lowest form that a search found near that site with the charge kept at the defect. Where a level lies outside the stack's gap, one of its charges is only metastable, and may lie several eV over a form that gives its carrier to the bands. A layer's band edges are calculated apart, in the same functional on a k-mesh, and lined up by the potential at its inner atoms. They are the bulk material's, and lack a thin layer's confinement, though a monolayer's are those of the lone sheet. A crystal's have r²SCAN's shift from spin–orbit coupling, which nothing else has, and a glass's lie in the tails of its bands. Against 10 measured levels of dangling bonds at Si and SiC under SiO₂, HSE06 was 0.58 eV off on average (28% of the gap). That failed our check, as it did no better between like cases than predicting no change. On Si its +1/0 levels were on average 0.31 eV too low (28%), and its 0/−1 levels 0.13 eV too high (12%). On SiC those of a C adatom over a second-layer C, which may not be the measured centre, were 2.01 eV too high (62%). On the hollow site, which was tried afterwards, its +1/0 level was 0.43 eV too low (13%), and its 0/−1 level 0.92 eV too high (28%). Against 46 measured levels of main-group defects in bulk crystals, placed in the middle of such stacks' channels, HSE06 gave a value for 43, and was 0.13 eV off on average (7% of the gap). That missed our marks, but beat predicting no change between like cases. Against 24 measured levels of transition metals placed likewise, HSE06 was 0.18 eV off on average (13% of the gap). That passed our check. Against 9 measured levels in insulators, which are less surely assigned, HSE06 gave a value for 7, and was 0.54 eV off on average (8% of the insulator's calculated gap), mostly too low. That missed our marks, but beat predicting no change between like cases. Against 36 measured valence offsets at insulators, HSE06 was 0.73 eV off on average (36% of their size), mostly too low. That missed our marks, but beat predicting no change between like cases. HSE06's isotropic hyperfine couplings were a median of 22% from 9 measured ones. That missed our marks, but beat predicting no change between like cases."], "members": [{"member": "1.9 Å into the amorphous SiO₂ from interface 2, the C face, (000-1), of 4H-SiC under nitrided SiO₂ (at Si192, which was bonded to four O)", "note": "In HSE06 these atoms have left their sites in the clean stack, by up to 2.8 Å: in charge −1 and −2, O242 and O283. The energies and levels of such a charge include that rearrangement. In HSE06's charge −1 and −2 the defect's rebonding has left C4 short of a bond, about 6 Å away and 1.0 Å into the 4H-SiC from interface 2, the C face, (000-1), of 4H-SiC under nitrided SiO₂. In charge −1 an unpaired electron is centred there. A carrier on such an atom counts as staying at the defect, but the place given and the model of the images don't follow it there. In HSE06's charge −1 and −2 one of the interface's own C–O bonds has broken (C4–O270), which takes up to two electrons. A level that breaks it may be the stack's own, and not the defect's. A cell of twice the area moves HSE06's energy of charge −1 by +0.22 eV and −2 by +0.28 eV, so the values aren't converged to better than that.", "HSE06": 1.95, "HISS": 2.24, "TASK": 1.08, "r²SCAN": 1.3}, {"member": "0.9 Å into the amorphous SiO₂ from interface 2, the C face, (000-1), of 4H-SiC under nitrided SiO₂ (at Si194, which was bonded to three O and one C)", "note": "In HSE06 these two charges are never the lowest together. In HSE06 these atoms have left their sites in the clean stack, by up to 3.1 Å: in charge +2, O274; in charge 0, O222 and O274; in charge −2, C284, O222 and O274. The energies and levels of such a charge include that rearrangement. In charge +1 and −1 the atoms ended in different forms in HSE06 and r²SCAN, so part of their difference is one of structure. A cell of twice the area moves HSE06's energy of charge −2 by -0.16 eV, so the values aren't converged to better than that.", "HSE06": 4.56, "HISS": 4.67, "TASK": 4.65, "r²SCAN": 4.01}], "agreement": {"margin": 0.05, "HISS against HSE06": {"on_each_member's_sign": {"agree": 2, "disagree": 0}, "on_each_pair's_order": {"agree": 1, "disagree": 0}, "mean_difference": 0.2, "mean_absolute_difference_as_percent_of_the_mean_size": 6.1, "mean_absolute_difference_in_changes_between_members_as_percent_of_their_mean_size": 6.9}, "TASK against HSE06": {"on_each_member's_sign": {"agree": 2, "disagree": 0}, "on_each_pair's_order": {"agree": 1, "disagree": 0}, "mean_difference": -0.39, "mean_absolute_difference_as_percent_of_the_mean_size": 14.7, "mean_absolute_difference_in_changes_between_members_as_percent_of_their_mean_size": 36.8}, "r²SCAN against HSE06": {"on_each_member's_sign": {"agree": 2, "disagree": 0}, "on_each_pair's_order": {"agree": 1, "disagree": 0}, "mean_difference": -0.6, "mean_absolute_difference_as_percent_of_the_mean_size": 18.4, "mean_absolute_difference_in_changes_between_members_as_percent_of_their_mean_size": 3.8}}}, {"quantity": "the level −1/−2, in eV over the valence edge of 4H-SiC", "methods_and_checks": ["Plane-wave PAW DFT, with waves that fade out about a cutoff of 510 eV and end at 561, the one k-point (¼, ¼, ¼) and 0.01 eV of Gaussian smearing. The meta-GGA r²SCAN and the screened hybrid HSE06 each relaxed all the atoms, at a fixed lattice. Each cell is a periodic stack of 200 to 350 atoms or so, and a charge's images are corrected for in a model of layered dielectrics. Each charge has the lowest form that a search found near that site with the charge kept at the defect. Where a level lies outside the stack's gap, one of its charges is only metastable, and may lie several eV over a form that gives its carrier to the bands. A layer's band edges are calculated apart, in the same functional on a k-mesh, and lined up by the potential at its inner atoms. They are the bulk material's, and lack a thin layer's confinement, though a monolayer's are those of the lone sheet. A crystal's have r²SCAN's shift from spin–orbit coupling, which nothing else has, and a glass's lie in the tails of its bands. Against 10 measured levels of dangling bonds at Si and SiC under SiO₂, HSE06 was 0.58 eV off on average (28% of the gap). That failed our check, as it did no better between like cases than predicting no change. On Si its +1/0 levels were on average 0.31 eV too low (28%), and its 0/−1 levels 0.13 eV too high (12%). On SiC those of a C adatom over a second-layer C, which may not be the measured centre, were 2.01 eV too high (62%). On the hollow site, which was tried afterwards, its +1/0 level was 0.43 eV too low (13%), and its 0/−1 level 0.92 eV too high (28%). Against 46 measured levels of main-group defects in bulk crystals, placed in the middle of such stacks' channels, HSE06 gave a value for 43, and was 0.13 eV off on average (7% of the gap). That missed our marks, but beat predicting no change between like cases. Against 24 measured levels of transition metals placed likewise, HSE06 was 0.18 eV off on average (13% of the gap). That passed our check. Against 9 measured levels in insulators, which are less surely assigned, HSE06 gave a value for 7, and was 0.54 eV off on average (8% of the insulator's calculated gap), mostly too low. That missed our marks, but beat predicting no change between like cases. Against 36 measured valence offsets at insulators, HSE06 was 0.73 eV off on average (36% of their size), mostly too low. That missed our marks, but beat predicting no change between like cases. HSE06's isotropic hyperfine couplings were a median of 22% from 9 measured ones. That missed our marks, but beat predicting no change between like cases."], "members": [{"member": "1.9 Å into the amorphous SiO₂ from interface 2, the C face, (000-1), of 4H-SiC under nitrided SiO₂ (at Si192, which was bonded to four O)", "note": "In HSE06 these atoms have left their sites in the clean stack, by up to 2.8 Å: in charge −1 and −2, O242 and O283. The energies and levels of such a charge include that rearrangement. In HSE06's charge −1 and −2 the defect's rebonding has left C4 short of a bond, about 6 Å away and 1.0 Å into the 4H-SiC from interface 2, the C face, (000-1), of 4H-SiC under nitrided SiO₂. In charge −1 an unpaired electron is centred there. A carrier on such an atom counts as staying at the defect, but the place given and the model of the images don't follow it there. In HSE06's charge −1 and −2 one of the interface's own C–O bonds has broken (C4–O270), which takes up to two electrons. A level that breaks it may be the stack's own, and not the defect's. A cell of twice the area moves HSE06's energy of charge −1 by +0.22 eV and −2 by +0.28 eV, so the values aren't converged to better than that.", "HSE06": 2.22, "HISS": 2.66, "TASK": 1.84, "r²SCAN": 1.83}, {"member": "0.9 Å into the amorphous SiO₂ from interface 2, the C face, (000-1), of 4H-SiC under nitrided SiO₂ (at Si194, which was bonded to three O and one C)", "note": "In HSE06 these two charges are never the lowest together. In HSE06 these atoms have left their sites in the clean stack, by up to 3.1 Å: in charge +2, O274; in charge 0, O222 and O274; in charge −2, C284, O222 and O274. The energies and levels of such a charge include that rearrangement. In charge +1 and −1 the atoms ended in different forms in HSE06 and r²SCAN, so part of their difference is one of structure. A cell of twice the area moves HSE06's energy of charge −2 by -0.16 eV, so the values aren't converged to better than that.", "HSE06": 2.53, "HISS": 3.14, "TASK": 1.58, "r²SCAN": 2.1}], "agreement": {"margin": 0.05, "HISS against HSE06": {"on_each_member's_sign": {"agree": 2, "disagree": 0}, "on_each_pair's_order": {"agree": 1, "disagree": 0}, "mean_difference": 0.525, "mean_absolute_difference_as_percent_of_the_mean_size": 22.1, "mean_absolute_difference_in_changes_between_members_as_percent_of_their_mean_size": 54.8}, "TASK against HSE06": {"on_each_member's_sign": {"agree": 2, "disagree": 0}, "on_each_pair's_order": {"agree": 0, "disagree": 1}, "mean_difference": -0.665, "mean_absolute_difference_as_percent_of_the_mean_size": 28.0, "mean_absolute_difference_in_changes_between_members_as_percent_of_their_mean_size": 183.9}, "r²SCAN against HSE06": {"on_each_member's_sign": {"agree": 2, "disagree": 0}, "on_each_pair's_order": {"agree": 1, "disagree": 0}, "mean_difference": -0.41, "mean_absolute_difference_as_percent_of_the_mean_size": 17.3, "mean_absolute_difference_in_changes_between_members_as_percent_of_their_mean_size": 12.9}}}, {"quantity": "the formation energy of charge +2, in eV, with atoms exchanged with their elements and the Fermi level at the valence edge of 4H-SiC", "methods_and_checks": ["Plane-wave PAW DFT, with waves that fade out about a cutoff of 510 eV and end at 561, the one k-point (¼, ¼, ¼) and 0.01 eV of Gaussian smearing. The meta-GGA r²SCAN and the screened hybrid HSE06 each relaxed all the atoms, at a fixed lattice. Each cell is a periodic stack of 200 to 350 atoms or so, and a charge's images are corrected for in a model of layered dielectrics. Each charge has the lowest form that a search found near that site with the charge kept at the defect. Where a level lies outside the stack's gap, one of its charges is only metastable, and may lie several eV over a form that gives its carrier to the bands. A layer's band edges are calculated apart, in the same functional on a k-mesh, and lined up by the potential at its inner atoms. They are the bulk material's, and lack a thin layer's confinement, though a monolayer's are those of the lone sheet. A crystal's have r²SCAN's shift from spin–orbit coupling, which nothing else has, and a glass's lie in the tails of its bands. Against 10 measured levels of dangling bonds at Si and SiC under SiO₂, HSE06 was 0.58 eV off on average (28% of the gap). That failed our check, as it did no better between like cases than predicting no change. On Si its +1/0 levels were on average 0.31 eV too low (28%), and its 0/−1 levels 0.13 eV too high (12%). On SiC those of a C adatom over a second-layer C, which may not be the measured centre, were 2.01 eV too high (62%). On the hollow site, which was tried afterwards, its +1/0 level was 0.43 eV too low (13%), and its 0/−1 level 0.92 eV too high (28%). Against 46 measured levels of main-group defects in bulk crystals, placed in the middle of such stacks' channels, HSE06 gave a value for 43, and was 0.13 eV off on average (7% of the gap). That missed our marks, but beat predicting no change between like cases. Against 24 measured levels of transition metals placed likewise, HSE06 was 0.18 eV off on average (13% of the gap). That passed our check. Against 9 measured levels in insulators, which are less surely assigned, HSE06 gave a value for 7, and was 0.54 eV off on average (8% of the insulator's calculated gap), mostly too low. That missed our marks, but beat predicting no change between like cases. Against 36 measured valence offsets at insulators, HSE06 was 0.73 eV off on average (36% of their size), mostly too low. That missed our marks, but beat predicting no change between like cases. HSE06's isotropic hyperfine couplings were a median of 22% from 9 measured ones. That missed our marks, but beat predicting no change between like cases."], "members": [{"member": "1.9 Å into the amorphous SiO₂ from interface 2, the C face, (000-1), of 4H-SiC under nitrided SiO₂ (at Si192, which was bonded to four O)", "note": "In HSE06 these atoms have left their sites in the clean stack, by up to 2.8 Å: in charge −1 and −2, O242 and O283. The energies and levels of such a charge include that rearrangement. In HSE06's charge −1 and −2 the defect's rebonding has left C4 short of a bond, about 6 Å away and 1.0 Å into the 4H-SiC from interface 2, the C face, (000-1), of 4H-SiC under nitrided SiO₂. In charge −1 an unpaired electron is centred there. A carrier on such an atom counts as staying at the defect, but the place given and the model of the images don't follow it there. In HSE06's charge −1 and −2 one of the interface's own C–O bonds has broken (C4–O270), which takes up to two electrons. A level that breaks it may be the stack's own, and not the defect's. A cell of twice the area moves HSE06's energy of charge −1 by +0.22 eV and −2 by +0.28 eV, so the values aren't converged to better than that.", "HSE06": 5.45, "HISS": 5.36, "r²SCAN": 6.47}, {"member": "0.9 Å into the amorphous SiO₂ from interface 2, the C face, (000-1), of 4H-SiC under nitrided SiO₂ (at Si194, which was bonded to three O and one C)", "note": "In HSE06 these atoms have left their sites in the clean stack, by up to 3.1 Å: in charge +2, O274; in charge 0, O222 and O274; in charge −2, C284, O222 and O274. The energies and levels of such a charge include that rearrangement. In charge +1 and −1 the atoms ended in different forms in HSE06 and r²SCAN, so part of their difference is one of structure. A cell of twice the area moves HSE06's energy of charge −2 by -0.16 eV, so the values aren't converged to better than that.", "HSE06": 5.73, "HISS": 5.53, "r²SCAN": 6.97}], "agreement": {"margin": 0.05, "all methods": {"on_each_member's_sign": {"agree": 2, "disagree": 0}, "on_each_pair's_order": {"agree": 1, "disagree": 0}}, "HISS against HSE06": {"on_each_member's_sign": {"agree": 2, "disagree": 0}, "on_each_pair's_order": {"agree": 1, "disagree": 0}, "mean_difference": -0.145, "mean_absolute_difference_as_percent_of_the_mean_size": 2.6, "mean_absolute_difference_in_changes_between_members_as_percent_of_their_mean_size": 39.3}, "r²SCAN against HSE06": {"on_each_member's_sign": {"agree": 2, "disagree": 0}, "on_each_pair's_order": {"agree": 1, "disagree": 0}, "mean_difference": 1.13, "mean_absolute_difference_as_percent_of_the_mean_size": 20.2, "mean_absolute_difference_in_changes_between_members_as_percent_of_their_mean_size": 78.6}}}, {"quantity": "the formation energy of charge +1, in eV, with atoms exchanged with their elements and the Fermi level at the valence edge of 4H-SiC", "methods_and_checks": ["Plane-wave PAW DFT, with waves that fade out about a cutoff of 510 eV and end at 561, the one k-point (¼, ¼, ¼) and 0.01 eV of Gaussian smearing. The meta-GGA r²SCAN and the screened hybrid HSE06 each relaxed all the atoms, at a fixed lattice. Each cell is a periodic stack of 200 to 350 atoms or so, and a charge's images are corrected for in a model of layered dielectrics. Each charge has the lowest form that a search found near that site with the charge kept at the defect. Where a level lies outside the stack's gap, one of its charges is only metastable, and may lie several eV over a form that gives its carrier to the bands. A layer's band edges are calculated apart, in the same functional on a k-mesh, and lined up by the potential at its inner atoms. They are the bulk material's, and lack a thin layer's confinement, though a monolayer's are those of the lone sheet. A crystal's have r²SCAN's shift from spin–orbit coupling, which nothing else has, and a glass's lie in the tails of its bands. Against 10 measured levels of dangling bonds at Si and SiC under SiO₂, HSE06 was 0.58 eV off on average (28% of the gap). That failed our check, as it did no better between like cases than predicting no change. On Si its +1/0 levels were on average 0.31 eV too low (28%), and its 0/−1 levels 0.13 eV too high (12%). On SiC those of a C adatom over a second-layer C, which may not be the measured centre, were 2.01 eV too high (62%). On the hollow site, which was tried afterwards, its +1/0 level was 0.43 eV too low (13%), and its 0/−1 level 0.92 eV too high (28%). Against 46 measured levels of main-group defects in bulk crystals, placed in the middle of such stacks' channels, HSE06 gave a value for 43, and was 0.13 eV off on average (7% of the gap). That missed our marks, but beat predicting no change between like cases. Against 24 measured levels of transition metals placed likewise, HSE06 was 0.18 eV off on average (13% of the gap). That passed our check. Against 9 measured levels in insulators, which are less surely assigned, HSE06 gave a value for 7, and was 0.54 eV off on average (8% of the insulator's calculated gap), mostly too low. That missed our marks, but beat predicting no change between like cases. Against 36 measured valence offsets at insulators, HSE06 was 0.73 eV off on average (36% of their size), mostly too low. That missed our marks, but beat predicting no change between like cases. HSE06's isotropic hyperfine couplings were a median of 22% from 9 measured ones. That missed our marks, but beat predicting no change between like cases."], "members": [{"member": "1.9 Å into the amorphous SiO₂ from interface 2, the C face, (000-1), of 4H-SiC under nitrided SiO₂ (at Si192, which was bonded to four O)", "note": "In HSE06 these atoms have left their sites in the clean stack, by up to 2.8 Å: in charge −1 and −2, O242 and O283. The energies and levels of such a charge include that rearrangement. In HSE06's charge −1 and −2 the defect's rebonding has left C4 short of a bond, about 6 Å away and 1.0 Å into the 4H-SiC from interface 2, the C face, (000-1), of 4H-SiC under nitrided SiO₂. In charge −1 an unpaired electron is centred there. A carrier on such an atom counts as staying at the defect, but the place given and the model of the images don't follow it there. In HSE06's charge −1 and −2 one of the interface's own C–O bonds has broken (C4–O270), which takes up to two electrons. A level that breaks it may be the stack's own, and not the defect's. A cell of twice the area moves HSE06's energy of charge −1 by +0.22 eV and −2 by +0.28 eV, so the values aren't converged to better than that.", "HSE06": 5.69, "HISS": 5.71, "r²SCAN": 6.31}, {"member": "0.9 Å into the amorphous SiO₂ from interface 2, the C face, (000-1), of 4H-SiC under nitrided SiO₂ (at Si194, which was bonded to three O and one C)", "note": "In HSE06 these atoms have left their sites in the clean stack, by up to 3.1 Å: in charge +2, O274; in charge 0, O222 and O274; in charge −2, C284, O222 and O274. The energies and levels of such a charge include that rearrangement. In charge +1 and −1 the atoms ended in different forms in HSE06 and r²SCAN, so part of their difference is one of structure. A cell of twice the area moves HSE06's energy of charge −2 by -0.16 eV, so the values aren't converged to better than that.", "HSE06": 5.47, "HISS": 5.38, "r²SCAN": 5.99}], "agreement": {"margin": 0.05, "all methods": {"on_each_member's_sign": {"agree": 2, "disagree": 0}, "on_each_pair's_order": {"agree": 1, "disagree": 0}}, "HISS against HSE06": {"on_each_member's_sign": {"agree": 2, "disagree": 0}, "on_each_pair's_order": {"agree": 1, "disagree": 0}, "mean_difference": -0.035, "mean_absolute_difference_as_percent_of_the_mean_size": 1.0, "mean_absolute_difference_in_changes_between_members_as_percent_of_their_mean_size": 50.0}, "r²SCAN against HSE06": {"on_each_member's_sign": {"agree": 2, "disagree": 0}, "on_each_pair's_order": {"agree": 1, "disagree": 0}, "mean_difference": 0.57, "mean_absolute_difference_as_percent_of_the_mean_size": 10.2, "mean_absolute_difference_in_changes_between_members_as_percent_of_their_mean_size": 45.5}}}, {"quantity": "the formation energy of charge −1, in eV, with atoms exchanged with their elements and the Fermi level at the valence edge of 4H-SiC", "methods_and_checks": ["Plane-wave PAW DFT, with waves that fade out about a cutoff of 510 eV and end at 561, the one k-point (¼, ¼, ¼) and 0.01 eV of Gaussian smearing. The meta-GGA r²SCAN and the screened hybrid HSE06 each relaxed all the atoms, at a fixed lattice. Each cell is a periodic stack of 200 to 350 atoms or so, and a charge's images are corrected for in a model of layered dielectrics. Each charge has the lowest form that a search found near that site with the charge kept at the defect. Where a level lies outside the stack's gap, one of its charges is only metastable, and may lie several eV over a form that gives its carrier to the bands. A layer's band edges are calculated apart, in the same functional on a k-mesh, and lined up by the potential at its inner atoms. They are the bulk material's, and lack a thin layer's confinement, though a monolayer's are those of the lone sheet. A crystal's have r²SCAN's shift from spin–orbit coupling, which nothing else has, and a glass's lie in the tails of its bands. Against 10 measured levels of dangling bonds at Si and SiC under SiO₂, HSE06 was 0.58 eV off on average (28% of the gap). That failed our check, as it did no better between like cases than predicting no change. On Si its +1/0 levels were on average 0.31 eV too low (28%), and its 0/−1 levels 0.13 eV too high (12%). On SiC those of a C adatom over a second-layer C, which may not be the measured centre, were 2.01 eV too high (62%). On the hollow site, which was tried afterwards, its +1/0 level was 0.43 eV too low (13%), and its 0/−1 level 0.92 eV too high (28%). Against 46 measured levels of main-group defects in bulk crystals, placed in the middle of such stacks' channels, HSE06 gave a value for 43, and was 0.13 eV off on average (7% of the gap). That missed our marks, but beat predicting no change between like cases. Against 24 measured levels of transition metals placed likewise, HSE06 was 0.18 eV off on average (13% of the gap). That passed our check. Against 9 measured levels in insulators, which are less surely assigned, HSE06 gave a value for 7, and was 0.54 eV off on average (8% of the insulator's calculated gap), mostly too low. That missed our marks, but beat predicting no change between like cases. Against 36 measured valence offsets at insulators, HSE06 was 0.73 eV off on average (36% of their size), mostly too low. That missed our marks, but beat predicting no change between like cases. HSE06's isotropic hyperfine couplings were a median of 22% from 9 measured ones. That missed our marks, but beat predicting no change between like cases."], "members": [{"member": "1.9 Å into the amorphous SiO₂ from interface 2, the C face, (000-1), of 4H-SiC under nitrided SiO₂ (at Si192, which was bonded to four O)", "note": "In HSE06 these atoms have left their sites in the clean stack, by up to 2.8 Å: in charge −1 and −2, O242 and O283. The energies and levels of such a charge include that rearrangement. In HSE06's charge −1 and −2 the defect's rebonding has left C4 short of a bond, about 6 Å away and 1.0 Å into the 4H-SiC from interface 2, the C face, (000-1), of 4H-SiC under nitrided SiO₂. In charge −1 an unpaired electron is centred there. A carrier on such an atom counts as staying at the defect, but the place given and the model of the images don't follow it there. In HSE06's charge −1 and −2 one of the interface's own C–O bonds has broken (C4–O270), which takes up to two electrons. A level that breaks it may be the stack's own, and not the defect's. A cell of twice the area moves HSE06's energy of charge −1 by +0.22 eV and −2 by +0.28 eV, so the values aren't converged to better than that.", "HSE06": 8.18, "HISS": 8.97, "r²SCAN": 7.77}, {"member": "0.9 Å into the amorphous SiO₂ from interface 2, the C face, (000-1), of 4H-SiC under nitrided SiO₂ (at Si194, which was bonded to three O and one C)", "note": "In HSE06 these atoms have left their sites in the clean stack, by up to 3.1 Å: in charge +2, O274; in charge 0, O222 and O274; in charge −2, C284, O222 and O274. The energies and levels of such a charge include that rearrangement. In charge +1 and −1 the atoms ended in different forms in HSE06 and r²SCAN, so part of their difference is one of structure. A cell of twice the area moves HSE06's energy of charge −2 by -0.16 eV, so the values aren't converged to better than that.", "HSE06": 9.49, "HISS": 10.04, "r²SCAN": 9.07}], "agreement": {"margin": 0.05, "all methods": {"on_each_member's_sign": {"agree": 2, "disagree": 0}, "on_each_pair's_order": {"agree": 1, "disagree": 0}}, "HISS against HSE06": {"on_each_member's_sign": {"agree": 2, "disagree": 0}, "on_each_pair's_order": {"agree": 1, "disagree": 0}, "mean_difference": 0.67, "mean_absolute_difference_as_percent_of_the_mean_size": 7.6, "mean_absolute_difference_in_changes_between_members_as_percent_of_their_mean_size": 18.3}, "r²SCAN against HSE06": {"on_each_member's_sign": {"agree": 2, "disagree": 0}, "on_each_pair's_order": {"agree": 1, "disagree": 0}, "mean_difference": -0.415, "mean_absolute_difference_as_percent_of_the_mean_size": 4.7, "mean_absolute_difference_in_changes_between_members_as_percent_of_their_mean_size": 0.8}}}, {"quantity": "the formation energy of charge −2, in eV, with atoms exchanged with their elements and the Fermi level at the valence edge of 4H-SiC", "methods_and_checks": ["Plane-wave PAW DFT, with waves that fade out about a cutoff of 510 eV and end at 561, the one k-point (¼, ¼, ¼) and 0.01 eV of Gaussian smearing. The meta-GGA r²SCAN and the screened hybrid HSE06 each relaxed all the atoms, at a fixed lattice. Each cell is a periodic stack of 200 to 350 atoms or so, and a charge's images are corrected for in a model of layered dielectrics. Each charge has the lowest form that a search found near that site with the charge kept at the defect. Where a level lies outside the stack's gap, one of its charges is only metastable, and may lie several eV over a form that gives its carrier to the bands. A layer's band edges are calculated apart, in the same functional on a k-mesh, and lined up by the potential at its inner atoms. They are the bulk material's, and lack a thin layer's confinement, though a monolayer's are those of the lone sheet. A crystal's have r²SCAN's shift from spin–orbit coupling, which nothing else has, and a glass's lie in the tails of its bands. Against 10 measured levels of dangling bonds at Si and SiC under SiO₂, HSE06 was 0.58 eV off on average (28% of the gap). That failed our check, as it did no better between like cases than predicting no change. On Si its +1/0 levels were on average 0.31 eV too low (28%), and its 0/−1 levels 0.13 eV too high (12%). On SiC those of a C adatom over a second-layer C, which may not be the measured centre, were 2.01 eV too high (62%). On the hollow site, which was tried afterwards, its +1/0 level was 0.43 eV too low (13%), and its 0/−1 level 0.92 eV too high (28%). Against 46 measured levels of main-group defects in bulk crystals, placed in the middle of such stacks' channels, HSE06 gave a value for 43, and was 0.13 eV off on average (7% of the gap). That missed our marks, but beat predicting no change between like cases. Against 24 measured levels of transition metals placed likewise, HSE06 was 0.18 eV off on average (13% of the gap). That passed our check. Against 9 measured levels in insulators, which are less surely assigned, HSE06 gave a value for 7, and was 0.54 eV off on average (8% of the insulator's calculated gap), mostly too low. That missed our marks, but beat predicting no change between like cases. Against 36 measured valence offsets at insulators, HSE06 was 0.73 eV off on average (36% of their size), mostly too low. That missed our marks, but beat predicting no change between like cases. HSE06's isotropic hyperfine couplings were a median of 22% from 9 measured ones. That missed our marks, but beat predicting no change between like cases."], "members": [{"member": "1.9 Å into the amorphous SiO₂ from interface 2, the C face, (000-1), of 4H-SiC under nitrided SiO₂ (at Si192, which was bonded to four O)", "note": "In HSE06 these atoms have left their sites in the clean stack, by up to 2.8 Å: in charge −1 and −2, O242 and O283. The energies and levels of such a charge include that rearrangement. In HSE06's charge −1 and −2 the defect's rebonding has left C4 short of a bond, about 6 Å away and 1.0 Å into the 4H-SiC from interface 2, the C face, (000-1), of 4H-SiC under nitrided SiO₂. In charge −1 an unpaired electron is centred there. A carrier on such an atom counts as staying at the defect, but the place given and the model of the images don't follow it there. In HSE06's charge −1 and −2 one of the interface's own C–O bonds has broken (C4–O270), which takes up to two electrons. A level that breaks it may be the stack's own, and not the defect's. A cell of twice the area moves HSE06's energy of charge −1 by +0.22 eV and −2 by +0.28 eV, so the values aren't converged to better than that.", "HSE06": 10.4, "HISS": 11.63, "r²SCAN": 9.59}, {"member": "0.9 Å into the amorphous SiO₂ from interface 2, the C face, (000-1), of 4H-SiC under nitrided SiO₂ (at Si194, which was bonded to three O and one C)", "note": "In HSE06 these atoms have left their sites in the clean stack, by up to 3.1 Å: in charge +2, O274; in charge 0, O222 and O274; in charge −2, C284, O222 and O274. The energies and levels of such a charge include that rearrangement. In charge +1 and −1 the atoms ended in different forms in HSE06 and r²SCAN, so part of their difference is one of structure. A cell of twice the area moves HSE06's energy of charge −2 by -0.16 eV, so the values aren't converged to better than that.", "HSE06": 12.02, "HISS": 13.18, "r²SCAN": 11.16}], "agreement": {"margin": 0.05, "all methods": {"on_each_member's_sign": {"agree": 2, "disagree": 0}, "on_each_pair's_order": {"agree": 1, "disagree": 0}}, "HISS against HSE06": {"on_each_member's_sign": {"agree": 2, "disagree": 0}, "on_each_pair's_order": {"agree": 1, "disagree": 0}, "mean_difference": 1.2, "mean_absolute_difference_as_percent_of_the_mean_size": 10.7, "mean_absolute_difference_in_changes_between_members_as_percent_of_their_mean_size": 4.3}, "r²SCAN against HSE06": {"on_each_member's_sign": {"agree": 2, "disagree": 0}, "on_each_pair's_order": {"agree": 1, "disagree": 0}, "mean_difference": -0.835, "mean_absolute_difference_as_percent_of_the_mean_size": 7.4, "mean_absolute_difference_in_changes_between_members_as_percent_of_their_mean_size": 3.1}}}]}